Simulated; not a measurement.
{"formula": "Zn3BeSe4", "space_group": "P-43m", "property": "effective masses", "method": {"name": "r²SCAN without spin–orbit coupling or phonons, as the bare bands' conductivity masses, averaged over each edge's carriers at 300 K", "program": "The DFT code and BoltzTraP2 26.3.1", "known_error": "In our tests against HSE06 with spin–orbit coupling, r²SCAN's mean masses were 8% off for the electrons of 12 semiconductors and 13% off for the holes of nine, which were mostly too light."}, "notes": ["The distance to the next band is the least at one k-point, among the states within 0.1 eV of the edge.", "Spin–orbit coupling splits a degenerate valence top, and in our tests on nine cubic crystals made the holes' density-of-states mass 1.8 times lighter.", "The remaining notes are on the crystal's structure and ground state.", "The gap in r²SCAN is typically 20 to 30% too narrow, by our tests."], "values": {"electron_mass_mₑ": 0.17, "electron_density_of_states_mass_mₑ": 0.16, "effective_density_of_conduction_states_at_300_K_per_cm3": 1.7e+18, "conduction_bottom_at": "Γ", "distance_to_the_next_conduction_band_eV": 0.78, "hole_mass_mₑ": 0.73, "hole_density_of_states_mass_mₑ": 2.4, "effective_density_of_valence_states_at_300_K_per_cm3": 9.5e+19, "valence_top_at": "Γ", "distance_to_the_next_valence_band_eV": 0.0}, "structure": {"cell": {"a": 5.54}, "sites": [["Zn", "3c", 0, 0.5, 0.5], ["Be", "1a", 0, 0, 0], ["Se", "4e", 0.2367, 0.2367, 0.2367]], "relaxed_in": "r²SCAN", "starting_structure": "a calculated one, made by putting other elements into a structure from the Materials Project or the Crystallography Open Database and relaxing it with the learned potential PET-OMat"}, "ground_state": {"method": "r²SCAN", "program": "dft", "energy_above_hull_meV_per_atom": 17, "magnetic_order": "none"}, "notes_on_the_results": {"notes": ["Three bands meet at the valence top."]}, "run_times": {"this_property": ["r²SCAN single point with band energies, 3 runs (8 atoms, 54 k-points): from 5 s (bands at 1 k-point) to 16 s (bands at 111 k-points) on 4 vCPUs (AMD EPYC), summing to 28 s.", "r²SCAN single point with band energies, 4 runs (8 atoms, 54 k-points): from 5 s (bands at 195 k-points) to 11 s (bands at 320 k-points) on 16 vCPUs (AMD EPYC), summing to 32 s.", "BoltzTraP2, band interpolation and Boltzmann transport (8 atoms, 4 bands, 504 irreducible k-points): 14 s on 4 vCPUs (Intel Xeon).", "Together these used 11 vCPU-minutes."]}}